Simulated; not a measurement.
{"material": "amorphous Al₂Ba₂O₅ on GaN", "family": "amorphous insulators on GaN and silicon carbide", "design": {"channel": "GaN", "host": "Al", "guest": "Ba", "share": 0.5, "nitrogen": 0}, "what": "one periodic stack of amorphous Al₂Ba₂O₅ and GaN(0001), with two interfaces", "formula": "Al24Ba24Ga120H18N120O69", "method": "Quenched from the melt with the learned potential PET-MAD, and partly relaxed in r²SCAN with the channel's inner planes held. The barriers use this stack's line-up, HSE06 edges for the channel, and dielectric-dependent PBE0 edges for the vibrating glass. The channel is two mirrored halves, whose backs are capped with hydrogen and face each other across a gap.", "check_against_measurements": {"summary": "Barriers for holes were compared with 18 photoemission values from three groups, mostly of simple oxides on GaN. A change of insulator within one group's values was 0.63 eV off, against 1.03 eV for predicting no change, but among the metal oxides alone it was hardly better than predicting no change. Barriers for electrons failed the same check (1.6 eV off, no better than no change), and oxynitrides, the interface's own dipole and the other properties are unchecked.", "properties": {"barrier for holes": {"bar": "missed, with an error in a change of 0.63 eV, where 0.5 was allowed and predicting no change gives 1.03", "least_change_taken_as_resolved": "0.65 eV"}}, "failed": {"barrier for electrons": "an error in a change of 1.63 eV, against a bar of 0.50 and 1.60 for predicting no change"}}, "known_limit": "Against 12 measured cases on GaN and SiC, ten of this method's conduction edges were within about 0.8 eV, as often high as low. MgO's was about 3 eV too low, and that of an oxide of Al and Ti 1.5 eV too high. So a change in the barrier for electrons between insulators was no better than predicting none.", "caveats": ["By our own rule, a cell is partly crystallised if its cations' strongest Bragg peak is over half a perfect crystal's. Glassy ones have 0.15 to 0.4 of it, and some lie between.", "The hybrid's gaps of these glasses can miss those of real films by about 2 eV either way. Silica's is 9.9 eV against a measured 8.9 (Afanas'ev and Stesmans, 2000), and MgO's barriers on GaN are 2.3 eV for holes and 0.1 for electrons, against a measured 1.2 and 2.8 (Supardan and colleagues, 2019)."], "against_photoemission": "This very pair wasn't compared. In the check's Al₂O₃ on GaN, the insulator's conduction edge over the channel's valence edge is 0.13 eV above the median of 3 series of measurements (whose values span 0.8 eV), and the barrier for holes is within 0.1 eV of the median of 2 series of measurements (whose values span 0.8 eV). In the check's Al₀.₆₄Ti₀.₃₆O₁.₆₈ on GaN, the insulator's conduction edge over the channel's valence edge is 1.55 eV above one group's measured value, and the barrier for holes is 0.66 eV above one group's measured value. This design may miss by another amount.", "quench_ps": 13.8, "partly_crystallised": false, "strongest_bragg_peak_of_the_cations": 0.165, "barriers_ev": {"electrons": 1.32, "holes": 1.081}, "r2scan_gap_at_one_k_point_ev": 1.793, "largest_force_left_ev_angstrom": 0.115, "structure_from_learned_potential": {"lattice_angstrom": [[9.567, 5.524, 0.0], [-9.567, 5.524, 0.0], [0.0, 0.0, 50.396]], "sites_fractional": [["Ga", 0.9943, 0.4971, 0.5566], ["Ga", 0.1695, 0.833, 0.5563], ["Ga", 0.9976, 0.9998, 0.5567], ["Ga", 0.1652, 0.3397, 0.558], ["Ga", 0.3392, 0.6733, 0.5587], ["Ga", 0.3279, 0.1702, 0.5607], ["Ga", 0.5021, 0.5015, 0.5462], ["Ga", 0.6689, 0.8362, 0.5577], ["Ga", 0.5023, 0.0046, 0.5565], ["Ga", 0.665, 0.3383, 0.5576], ["Ga", 0.8359, 0.6679, 0.5559], ["Ga", 0.8387, 0.1681, 0.5586], ["N", 0.1683, 0.6642, 0.545], ["N", 0.3337, 0.0057, 0.5451], ["N", 0.1646, 0.1704, 0.5451], ["N", 0.3362, 0.5062, 0.5437], ["N", 0.5023, 0.8367, 0.5438], ["N", 0.4954, 0.33, 0.5436], ["N", 0.6708, 0.6702, 0.5437], ["N", 0.8321, 0.999, 0.5438], ["N", 0.6704, 0.1731, 0.5452], ["N", 0.8304, 0.5016, 0.5431], ["N", 0.0016, 0.8333, 0.5435], ["N", 0.0001, 0.3354, 0.5436], ["Ga", 0.1668, 0.6661, 0.5058], ["Ga", 0.3335, 0.0011, 0.506], ["Ga", 0.1668, 0.1673, 0.5062], ["Ga", 0.3298, 0.5007, 0.5044], ["Ga", 0.5001, 0.8336, 0.5055], ["Ga", 0.4992, 0.3288, 0.5044], ["Ga", 0.6706, 0.6707, 0.5041], ["Ga", 0.8335, 0.0006, 0.5055], ["Ga", 0.6681, 0.1675, 0.5061], ["Ga", 0.8331, 0.4999, 0.505], ["Ga", 0.0008, 0.8339, 0.5051], ["Ga", 0.9994, 0.333, 0.5055], ["N", 0.0, 0.5, 0.4925], ["N", 0.1667, 0.8333, 0.4925], ["N", 0.0, 0.0, 0.4925], ["N", 0.1667, 0.3333, 0.4925], ["N", 0.3333, 0.6667, 0.4925], ["N", 0.3333, 0.1667, 0.4925], ["N", 0.5, 0.5, 0.4925], ["N", 0.6667, 0.8333, 0.4925], ["N", 0.5, 0.0, 0.4925], ["N", 0.6667, 0.3333, 0.4925], ["N", 0.8333, 0.6667, 0.4925], ["N", 0.8333, 0.1667, 0.4925], ["Ga", 0.0, 0.5, 0.4537], ["Ga", 0.1667, 0.8333, 0.4537], ["Ga", 0.0, 0.0, 0.4537], ["Ga", 0.1667, 0.3333, 0.4537], ["Ga", 0.3333, 0.6667, 0.4537], ["Ga", 0.3333, 0.1667, 0.4537], ["Ga", 0.5, 0.5, 0.4537], ["Ga", 0.6667, 0.8333, 0.4537], ["Ga", 0.5, 0.0, 0.4537], ["Ga", 0.6667, 0.3333, 0.4537], ["Ga", 0.8333, 0.6667, 0.4537], ["Ga", 0.8333, 0.1667, 0.4537], ["N", 0.1667, 0.6667, 0.441], ["N", 0.3333, 1.0, 0.441], ["N", 0.1667, 0.1667, 0.441], ["N", 0.3333, 0.5, 0.441], ["N", 0.5, 0.8333, 0.441], ["N", 0.5, 0.3333, 0.441], ["N", 0.6667, 0.6667, 0.441], ["N", 0.8333, 1.0, 0.441], ["N", 0.6667, 0.1667, 0.441], ["N", 0.8333, 0.5, 0.441], ["N", 0.0, 0.8333, 0.441], ["N", 1.0, 0.3333, 0.441], ["Ga", 0.1667, 0.6667, 0.4021], ["Ga", 0.3333, 1.0, 0.4021], ["Ga", 0.1667, 0.1667, 0.4021], ["Ga", 0.3333, 0.5, 0.4021], ["Ga", 0.5, 0.8333, 0.4021], ["Ga", 0.5, 0.3333, 0.4021], ["Ga", 0.6667, 0.6667, 0.4021], ["Ga", 0.8333, 1.0, 0.4021], ["Ga", 0.6667, 0.1667, 0.4021], ["Ga", 0.8333, 0.5, 0.4021], ["Ga", 0.0, 0.8333, 0.4021], ["Ga", 1.0, 0.3333, 0.4021], ["N", 0.0, 0.5, 0.3894], ["N", 0.1667, 0.8333, 0.3894], ["N", 0.0, 0.0, 0.3894], ["N", 0.1667, 0.3333, 0.3894], ["N", 0.3333, 0.6667, 0.3894], ["N", 0.3333, 0.1667, 0.3894], ["N", 0.5, 0.5, 0.3894], ["N", 0.6667, 0.8333, 0.3894], ["N", 0.5, 0.0, 0.3894], ["N", 0.6667, 0.3333, 0.3894], ["N", 0.8333, 0.6667, 0.3894], ["N", 0.8333, 0.1667, 0.3894], ["Ga", 0.0, 0.5, 0.3506], ["Ga", 0.1667, 0.8333, 0.3506], ["Ga", 0.0, 0.0, 0.3506], ["Ga", 0.1667, 0.3333, 0.3506], ["Ga", 0.3333, 0.6667, 0.3506], ["Ga", 0.3333, 0.1667, 0.3506], ["Ga", 0.5, 0.5, 0.3506], ["Ga", 0.6667, 0.8333, 0.3506], ["Ga", 0.5, 0.0, 0.3506], ["Ga", 0.6667, 0.3333, 0.3506], ["Ga", 0.8333, 0.6667, 0.3506], ["Ga", 0.8333, 0.1667, 0.3506], ["N", 0.1667, 0.6667, 0.3379], ["N", 0.3333, 1.0, 0.3379], ["N", 0.1667, 0.1667, 0.3379], ["N", 0.3333, 0.5, 0.3379], ["N", 0.5, 0.8333, 0.3379], ["N", 0.5, 0.3333, 0.3379], ["N", 0.6667, 0.6667, 0.3379], ["N", 0.8333, 1.0, 0.3379], ["N", 0.6667, 0.1667, 0.3379], ["N", 0.8333, 0.5, 0.3379], ["N", 0.0, 0.8333, 0.3379], ["N", 1.0, 0.3333, 0.3379], ["H", 0.3333, 1.0, 0.3177], ["H", 0.1667, 0.1667, 0.3177], ["H", 0.3333, 0.5, 0.3177], ["H", 0.5, 0.8333, 0.3177], ["H", 0.6667, 0.6667, 0.3177], ["H", 0.6667, 0.1667, 0.3177], ["H", 0.8333, 0.5, 0.3177], ["H", 0.0, 0.8333, 0.3177], ["H", 1.0, 0.3333, 0.3177], ["Ga", 0.0001, 0.501, 0.0025], ["Ga", 0.167, 0.8336, 0.0001], ["Ga", 0.0001, 0.9993, 0.9994], ["Ga", 0.1664, 0.3331, 0.0001], ["Ga", 0.3304, 0.6661, 0.0012], ["Ga", 0.3338, 0.1654, 0.9997], ["Ga", 0.4993, 0.4968, 0.9997], ["Ga", 0.664, 0.8295, 0.9993], ["Ga", 0.5014, 0.9997, 0.9996], ["Ga", 0.6685, 0.3309, 0.9989], ["Ga", 0.8359, 0.6654, 0.0038], ["Ga", 0.8327, 0.1646, 0.9991], ["N", 0.1676, 0.6682, 0.0141], ["N", 0.3344, 0.9996, 0.0123], ["N", 0.1664, 0.1656, 0.013], ["N", 0.3348, 0.4988, 0.0125], ["N", 0.5015, 0.8328, 0.0125], ["N", 0.5017, 0.3333, 0.0118], ["N", 0.6649, 0.6644, 0.0125], ["N", 0.8303, 0.9956, 0.0115], ["N", 0.6677, 0.1655, 0.013], ["N", 0.8299, 0.4959, 0.0141], ["N", 0.0011, 0.8354, 0.0134], ["N", 0.9988, 0.3312, 0.0126], ["Ga", 0.1671, 0.6674, 0.0521], ["Ga", 0.3337, 0.0001, 0.0512], ["Ga", 0.1668, 0.1664, 0.0513], ["Ga", 0.3335, 0.4995, 0.0514], ["Ga", 0.5007, 0.8339, 0.0513], ["Ga", 0.5005, 0.3333, 0.051], ["Ga", 0.6657, 0.6665, 0.0517], ["Ga", 0.8331, 0.9995, 0.0509], ["Ga", 0.667, 0.1667, 0.0512], ["Ga", 0.8322, 0.4983, 0.0522], ["Ga", 0.0013, 0.8348, 0.0519], ["Ga", 0.9997, 0.3324, 0.0514], ["N", 0.0, 0.5, 0.0642], ["N", 0.1667, 0.8333, 0.0642], ["N", 0.0, 0.0, 0.0642], ["N", 0.1667, 0.3333, 0.0642], ["N", 0.3333, 0.6667, 0.0642], ["N", 0.3333, 0.1667, 0.0642], ["N", 0.5, 0.5, 0.0642], ["N", 0.6667, 0.8333, 0.0642], ["N", 0.5, 0.0, 0.0642], ["N", 0.6667, 0.3333, 0.0642], ["N", 0.8333, 0.6667, 0.0642], ["N", 0.8333, 0.1667, 0.0642], ["Ga", 0.0, 0.5, 0.1031], ["Ga", 0.1667, 0.8333, 0.1031], ["Ga", 0.0, 0.0, 0.1031], ["Ga", 0.1667, 0.3333, 0.1031], ["Ga", 0.3333, 0.6667, 0.1031], ["Ga", 0.3333, 0.1667, 0.1031], ["Ga", 0.5, 0.5, 0.1031], ["Ga", 0.6667, 0.8333, 0.1031], ["Ga", 0.5, 0.0, 0.1031], ["Ga", 0.6667, 0.3333, 0.1031], ["Ga", 0.8333, 0.6667, 0.1031], ["Ga", 0.8333, 0.1667, 0.1031], ["N", 0.1667, 0.6667, 0.1158], ["N", 0.3333, 1.0, 0.1158], ["N", 0.1667, 0.1667, 0.1158], ["N", 0.3333, 0.5, 0.1158], ["N", 0.5, 0.8333, 0.1158], ["N", 0.5, 0.3333, 0.1158], ["N", 0.6667, 0.6667, 0.1158], ["N", 0.8333, 1.0, 0.1158], ["N", 0.6667, 0.1667, 0.1158], ["N", 0.8333, 0.5, 0.1158], ["N", 0.0, 0.8333, 0.1158], ["N", 1.0, 0.3333, 0.1158], ["Ga", 0.1667, 0.6667, 0.1546], ["Ga", 0.3333, 1.0, 0.1546], ["Ga", 0.1667, 0.1667, 0.1546], ["Ga", 0.3333, 0.5, 0.1546], ["Ga", 0.5, 0.8333, 0.1546], ["Ga", 0.5, 0.3333, 0.1546], ["Ga", 0.6667, 0.6667, 0.1546], ["Ga", 0.8333, 1.0, 0.1546], ["Ga", 0.6667, 0.1667, 0.1546], ["Ga", 0.8333, 0.5, 0.1546], ["Ga", 0.0, 0.8333, 0.1546], ["Ga", 1.0, 0.3333, 0.1546], ["N", 0.0, 0.5, 0.1673], ["N", 0.1667, 0.8333, 0.1673], ["N", 0.0, 0.0, 0.1673], ["N", 0.1667, 0.3333, 0.1673], ["N", 0.3333, 0.6667, 0.1673], ["N", 0.3333, 0.1667, 0.1673], ["N", 0.5, 0.5, 0.1673], ["N", 0.6667, 0.8333, 0.1673], ["N", 0.5, 0.0, 0.1673], ["N", 0.6667, 0.3333, 0.1673], ["N", 0.8333, 0.6667, 0.1673], ["N", 0.8333, 0.1667, 0.1673], ["Ga", 0.0, 0.5, 0.2061], ["Ga", 0.1667, 0.8333, 0.2061], ["Ga", 0.0, 0.0, 0.2061], ["Ga", 0.1667, 0.3333, 0.2061], ["Ga", 0.3333, 0.6667, 0.2061], ["Ga", 0.3333, 0.1667, 0.2061], ["Ga", 0.5, 0.5, 0.2061], ["Ga", 0.6667, 0.8333, 0.2061], ["Ga", 0.5, 0.0, 0.2061], ["Ga", 0.6667, 0.3333, 0.2061], ["Ga", 0.8333, 0.6667, 0.2061], ["Ga", 0.8333, 0.1667, 0.2061], ["N", 0.1667, 0.6667, 0.2188], ["N", 0.3333, 1.0, 0.2188], ["N", 0.1667, 0.1667, 0.2188], ["N", 0.3333, 0.5, 0.2188], ["N", 0.5, 0.8333, 0.2188], ["N", 0.5, 0.3333, 0.2188], ["N", 0.6667, 0.6667, 0.2188], ["N", 0.8333, 1.0, 0.2188], ["N", 0.6667, 0.1667, 0.2188], ["N", 0.8333, 0.5, 0.2188], ["N", 0.0, 0.8333, 0.2188], ["N", 1.0, 0.3333, 0.2188], ["H", 0.3333, 1.0, 0.2391], ["H", 0.1667, 0.1667, 0.2391], ["H", 0.3333, 0.5, 0.2391], ["H", 0.5, 0.8333, 0.2391], ["H", 0.6667, 0.6667, 0.2391], ["H", 0.6667, 0.1667, 0.2391], ["H", 0.8333, 0.5, 0.2391], ["H", 0.0, 0.8333, 0.2391], ["H", 1.0, 0.3333, 0.2391], ["Ba", 0.6252, 0.9963, 0.6887], ["O", 0.8235, 0.4818, 0.6406], ["O", 0.8378, 0.089, 0.7269], ["Al", 0.5826, 0.072, 0.7796], ["O", 0.7078, 0.0176, 0.777], ["Ba", 0.0001, 0.2012, 0.7747], ["Ba", 0.7468, 0.8031, 0.6414], ["O", 0.1621, 0.4089, 0.8926], ["Al", 0.1674, 0.0405, 0.8969], ["O", 0.876, 0.2033, 0.6639], ["Ba", 0.4921, 0.3043, 0.9257], ["O", 0.7376, 0.45, 0.7351], ["Al", 0.7021, 0.6549, 0.9496], ["O", 0.5233, 0.5248, 0.9596], ["Al", 0.006, 0.8264, 0.6038], ["O", 0.1455, 0.8172, 0.9641], ["Al", 0.9594, 0.8712, 0.7798], ["O", 0.6062, 0.2119, 0.7581], ["Al", 0.422, 0.8116, 0.7439], ["Ba", 0.7187, 0.1929, 0.6237], ["Ba", 0.8717, 0.7223, 0.7203], ["O", 0.291, 0.6846, 0.6694], ["O", 0.6257, 0.4688, 0.7856], ["O", 0.0342, 0.8537, 0.6375], ["O", 0.1907, 0.3865, 0.5928], ["O", 0.5167, 0.0086, 0.9633], ["O", 0.0306, 0.784, 0.7615], ["Al", 0.2155, 0.7287, 0.696], ["O", 0.9497, 0.4828, 0.5919], ["O", 0.996, 0.6423, 0.9187], ["O", 0.3242, 0.0408, 0.8964], ["O", 0.2179, 0.0837, 0.6698], ["O", 0.3302, 0.1937, 0.5966], ["Ba", 0.7193, 0.5663, 0.8318], ["Al", 0.5228, 0.8525, 0.6062], ["Al", 0.3494, 0.5463, 0.8895], ["O", 0.4325, 0.6583, 0.9161], ["O", 0.5734, 0.9139, 0.6386], ["O", 0.6499, 0.784, 0.9599], ["Al", 0.1675, 0.1722, 0.9534], ["O", 0.1, 0.7913, 0.6895], ["Ba", 0.0389, 0.1802, 0.6958], ["O", 0.9073, 0.2292, 0.8228], ["O", 0.1821, 0.183, 0.9181], ["O", 0.1531, 0.8207, 0.5928], ["Al", 0.2265, 0.5118, 0.7267], ["Al", 0.4651, 0.6492, 0.9492], ["O", 0.8162, 0.158, 0.9622], ["Al", 0.7137, 0.3972, 0.7697], ["Ba", 0.7554, 0.9694, 0.8239], ["Ba", 0.062, 0.1791, 0.6227], ["O", 0.843, 0.6653, 0.9665], ["O", 0.7761, 0.3745, 0.8454], ["Al", 0.7919, 0.2909, 0.8169], ["Al", 0.3635, 0.7699, 0.8435], ["O", 0.1539, 0.1328, 0.8687], ["O", 0.3198, 0.1749, 0.9636], ["Al", 0.3595, 0.5674, 0.6703], ["Ba", 0.3312, 0.8567, 0.9293], ["O", 0.4229, 0.9253, 0.7694], ["Al", 0.8177, 0.5045, 0.6068], ["Ba", 0.4333, 0.4696, 0.6101], ["O", 0.6187, 0.1492, 0.8113], ["Ba", 0.4711, 0.4986, 0.752], ["Ba", 0.8297, 0.971, 0.9258], ["Al", 0.9959, 0.6674, 0.9529], ["O", 0.7504, 0.6752, 0.9166], ["O", 0.3467, 0.8535, 0.7173], ["Ba", 0.8777, 0.4128, 0.6843], ["O", 0.1624, 0.3532, 0.7425], ["O", 0.5805, 0.8287, 0.7337], ["O", 0.9214, 0.6832, 0.8666], ["O", 0.5084, 0.9937, 0.5928], ["Ba", 0.1488, 0.5669, 0.6236], ["O", 0.8471, 0.6711, 0.5946], ["Al", 0.0733, 0.9116, 0.6704], ["O", 0.317, 0.6351, 0.7532], ["O", 0.3675, 0.6973, 0.5955], ["Ba", 0.4274, 0.3233, 0.678], ["O", 0.8863, 0.8116, 0.8118], ["O", 0.2139, 0.747, 0.8288], ["O", 0.3953, 0.4134, 0.8864], ["O", 0.8648, 0.1604, 0.5936], ["O", 0.525, 0.6021, 0.6582], ["O", 0.0072, 0.9008, 0.9048], ["O", 0.34, 0.6674, 0.9653], ["O", 0.4366, 0.28, 0.7269], ["Ba", 0.1093, 0.6306, 0.7791], ["Ba", 0.0037, 0.3751, 0.9337], ["Al", 0.74, 0.9488, 0.7476], ["Ba", 0.5696, 0.138, 0.867], ["O", 0.9968, 0.5246, 0.9671], ["O", 0.1639, 0.3222, 0.9636], ["O", 0.1149, 0.5674, 0.7139], ["O", 0.2517, 0.4162, 0.6506], ["O", 0.3475, 0.5117, 0.7038], ["Al", 0.9132, 0.7188, 0.8997], ["Al", 0.2161, 0.2852, 0.8875], ["Al", 0.5953, 0.2805, 0.726], ["O", 0.6163, 0.2271, 0.6952], ["O", 0.8349, 0.8693, 0.7579], ["O", 0.8527, 0.4086, 0.789], ["O", 0.9893, 0.9648, 0.5923], ["O", 0.6458, 0.8087, 0.5936], ["O", 0.6577, 0.376, 0.5931], ["Al", 0.6641, 0.1582, 0.9502], ["O", 0.6622, 0.3085, 0.9627], ["O", 0.5247, 0.9087, 0.8478], ["Ba", 0.3255, 0.0076, 0.6248], ["O", 0.9239, 0.907, 0.6838], ["Ba", 0.0285, 0.5238, 0.8617], ["Ba", 0.2691, 0.0198, 0.7445], ["Ba", 0.1235, 0.9342, 0.8337], ["O", 0.1066, 0.038, 0.786], ["O", 0.6672, 0.1599, 0.9156], ["O", 0.0095, 0.0244, 0.963], ["O", 0.3307, 0.6291, 0.8622]]}, "structure_after_r2scan": {"lattice_angstrom": [[9.567, 5.524, 0.0], [-9.567, 5.524, 0.0], [0.0, 0.0, 50.396]], "sites_fractional": [["Ga", 0.9951, 0.4969, 0.5566], ["Ga", 0.1676, 0.8323, 0.5565], ["Ga", 0.9974, 0.9988, 0.5574], ["Ga", 0.1631, 0.3376, 0.5585], ["Ga", 0.3365, 0.6716, 0.5585], ["Ga", 0.3284, 0.1718, 0.5599], ["Ga", 0.5018, 0.5008, 0.5472], ["Ga", 0.6673, 0.8348, 0.5581], ["Ga", 0.5008, 0.0032, 0.5563], ["Ga", 0.6654, 0.3366, 0.5574], ["Ga", 0.835, 0.6663, 0.556], ["Ga", 0.8371, 0.1668, 0.5585], ["N", 0.1677, 0.6647, 0.5447], ["N", 0.3324, 0.005, 0.5451], ["N", 0.1632, 0.1694, 0.5451], ["N", 0.3352, 0.5046, 0.5441], ["N", 0.501, 0.8351, 0.5438], ["N", 0.4969, 0.3306, 0.5434], ["N", 0.6702, 0.6696, 0.5439], ["N", 0.8316, 0.9975, 0.5442], ["N", 0.6691, 0.171, 0.545], ["N", 0.8305, 0.5009, 0.543], ["N", 0.0002, 0.8325, 0.5437], ["N", 0.9991, 0.3343, 0.5436], ["Ga", 0.1667, 0.6662, 0.5059], ["Ga", 0.3332, 0.001, 0.5061], ["Ga", 0.1661, 0.167, 0.5063], ["Ga", 0.33, 0.5005, 0.5048], ["Ga", 0.5001, 0.8335, 0.5056], ["Ga", 0.4994, 0.3294, 0.5045], ["Ga", 0.6703, 0.6705, 0.5044], ["Ga", 0.8335, 0.0003, 0.5058], ["Ga", 0.668, 0.1673, 0.5061], ["Ga", 0.8332, 0.4999, 0.5051], ["Ga", 0.0005, 0.8339, 0.5053], ["Ga", 0.9994, 0.3329, 0.5056], ["N", 0.0, 0.5, 0.4925], ["N", 0.1667, 0.8333, 0.4925], ["N", 0.0, 0.0, 0.4925], ["N", 0.1667, 0.3333, 0.4925], ["N", 0.3333, 0.6667, 0.4925], ["N", 0.3333, 0.1667, 0.4925], ["N", 0.5, 0.5, 0.4925], ["N", 0.6667, 0.8333, 0.4925], ["N", 0.5, 0.0, 0.4925], ["N", 0.6667, 0.3333, 0.4925], ["N", 0.8333, 0.6667, 0.4925], ["N", 0.8333, 0.1667, 0.4925], ["Ga", 0.0, 0.5, 0.4537], ["Ga", 0.1667, 0.8333, 0.4537], ["Ga", 0.0, 0.0, 0.4537], ["Ga", 0.1667, 0.3333, 0.4537], ["Ga", 0.3333, 0.6667, 0.4537], ["Ga", 0.3333, 0.1667, 0.4537], ["Ga", 0.5, 0.5, 0.4537], ["Ga", 0.6667, 0.8333, 0.4537], ["Ga", 0.5, 0.0, 0.4537], ["Ga", 0.6667, 0.3333, 0.4537], ["Ga", 0.8333, 0.6667, 0.4537], ["Ga", 0.8333, 0.1667, 0.4537], ["N", 0.1667, 0.6667, 0.441], ["N", 0.3333, 1.0, 0.441], ["N", 0.1667, 0.1667, 0.441], ["N", 0.3333, 0.5, 0.441], ["N", 0.5, 0.8333, 0.441], ["N", 0.5, 0.3333, 0.441], ["N", 0.6667, 0.6667, 0.441], ["N", 0.8333, 1.0, 0.441], ["N", 0.6667, 0.1667, 0.441], ["N", 0.8333, 0.5, 0.441], ["N", 0.0, 0.8333, 0.441], ["N", 1.0, 0.3333, 0.441], ["Ga", 0.1667, 0.6667, 0.4021], ["Ga", 0.3333, 1.0, 0.4021], ["Ga", 0.1667, 0.1667, 0.4021], ["Ga", 0.3333, 0.5, 0.4021], ["Ga", 0.5, 0.8333, 0.4021], ["Ga", 0.5, 0.3333, 0.4021], ["Ga", 0.6667, 0.6667, 0.4021], ["Ga", 0.8333, 1.0, 0.4021], ["Ga", 0.6667, 0.1667, 0.4021], ["Ga", 0.8333, 0.5, 0.4021], ["Ga", 0.0, 0.8333, 0.4021], ["Ga", 1.0, 0.3333, 0.4021], ["N", 0.0, 0.5, 0.3894], ["N", 0.1667, 0.8333, 0.3894], ["N", 0.0, 0.0, 0.3894], ["N", 0.1667, 0.3333, 0.3894], ["N", 0.3333, 0.6667, 0.3894], ["N", 0.3333, 0.1667, 0.3894], ["N", 0.5, 0.5, 0.3894], ["N", 0.6667, 0.8333, 0.3894], ["N", 0.5, 0.0, 0.3894], ["N", 0.6667, 0.3333, 0.3894], ["N", 0.8333, 0.6667, 0.3894], ["N", 0.8333, 0.1667, 0.3894], ["Ga", 0.0, 0.5, 0.3506], ["Ga", 0.1667, 0.8333, 0.3506], ["Ga", 0.0, 0.0, 0.3506], ["Ga", 0.1667, 0.3333, 0.3506], ["Ga", 0.3333, 0.6667, 0.3506], ["Ga", 0.3333, 0.1667, 0.3506], ["Ga", 0.5, 0.5, 0.3506], ["Ga", 0.6667, 0.8333, 0.3506], ["Ga", 0.5, 0.0, 0.3506], ["Ga", 0.6667, 0.3333, 0.3506], ["Ga", 0.8333, 0.6667, 0.3506], ["Ga", 0.8333, 0.1667, 0.3506], ["N", 0.1667, 0.6667, 0.3379], ["N", 0.3333, 1.0, 0.3379], ["N", 0.1667, 0.1667, 0.3379], ["N", 0.3333, 0.5, 0.3379], ["N", 0.5, 0.8333, 0.3379], ["N", 0.5, 0.3333, 0.3379], ["N", 0.6667, 0.6667, 0.3379], ["N", 0.8333, 1.0, 0.3379], ["N", 0.6667, 0.1667, 0.3379], ["N", 0.8333, 0.5, 0.3379], ["N", 0.0, 0.8333, 0.3379], ["N", 1.0, 0.3333, 0.3379], ["H", 0.3333, 1.0, 0.3177], ["H", 0.1667, 0.1667, 0.3177], ["H", 0.3333, 0.5, 0.3177], ["H", 0.5, 0.8333, 0.3177], ["H", 0.6667, 0.6667, 0.3177], ["H", 0.6667, 0.1667, 0.3177], ["H", 0.8333, 0.5, 0.3177], ["H", 0.0, 0.8333, 0.3177], ["H", 1.0, 0.3333, 0.3177], ["Ga", 0.9997, 0.501, 0.0019], ["Ga", 0.1669, 0.8332, 0.9996], ["Ga", 0.9997, 0.9992, 0.9994], ["Ga", 0.1676, 0.3332, 0.0006], ["Ga", 0.3303, 0.6659, 0.0007], ["Ga", 0.3335, 0.1649, 0.9994], ["Ga", 0.4993, 0.4971, 0.9996], ["Ga", 0.6635, 0.8294, 0.9992], ["Ga", 0.5026, 0.0002, 0.9996], ["Ga", 0.6685, 0.3311, 0.9991], ["Ga", 0.8364, 0.6656, 0.0036], ["Ga", 0.8335, 0.1657, 0.9985], ["N", 0.1675, 0.6679, 0.0137], ["N", 0.3347, 0.9992, 0.012], ["N", 0.1665, 0.165, 0.0131], ["N", 0.3357, 0.4997, 0.0125], ["N", 0.5011, 0.8323, 0.0124], ["N", 0.5011, 0.3331, 0.0117], ["N", 0.6654, 0.6647, 0.0124], ["N", 0.8302, 0.9963, 0.0113], ["N", 0.669, 0.166, 0.0129], ["N", 0.8305, 0.4965, 0.014], ["N", 0.0017, 0.8355, 0.0133], ["N", 0.9994, 0.3318, 0.0124], ["Ga", 0.1671, 0.6674, 0.0519], ["Ga", 0.3336, 0.9999, 0.051], ["Ga", 0.1668, 0.1663, 0.0514], ["Ga", 0.3337, 0.4999, 0.0515], ["Ga", 0.5005, 0.8338, 0.0513], ["Ga", 0.5003, 0.3332, 0.051], ["Ga", 0.6658, 0.6666, 0.0517], ["Ga", 0.8329, 0.9997, 0.0508], ["Ga", 0.6672, 0.1667, 0.0512], ["Ga", 0.8324, 0.4984, 0.0522], ["Ga", 0.0014, 0.8349, 0.0518], ["Ga", 0.9995, 0.3325, 0.0513], ["N", 0.0, 0.5, 0.0642], ["N", 0.1667, 0.8333, 0.0642], ["N", 0.0, 0.0, 0.0642], ["N", 0.1667, 0.3333, 0.0642], ["N", 0.3333, 0.6667, 0.0642], ["N", 0.3333, 0.1667, 0.0642], ["N", 0.5, 0.5, 0.0642], ["N", 0.6667, 0.8333, 0.0642], ["N", 0.5, 0.0, 0.0642], ["N", 0.6667, 0.3333, 0.0642], ["N", 0.8333, 0.6667, 0.0642], ["N", 0.8333, 0.1667, 0.0642], ["Ga", 0.0, 0.5, 0.1031], ["Ga", 0.1667, 0.8333, 0.1031], ["Ga", 0.0, 0.0, 0.1031], ["Ga", 0.1667, 0.3333, 0.1031], ["Ga", 0.3333, 0.6667, 0.1031], ["Ga", 0.3333, 0.1667, 0.1031], ["Ga", 0.5, 0.5, 0.1031], ["Ga", 0.6667, 0.8333, 0.1031], ["Ga", 0.5, 0.0, 0.1031], ["Ga", 0.6667, 0.3333, 0.1031], ["Ga", 0.8333, 0.6667, 0.1031], ["Ga", 0.8333, 0.1667, 0.1031], ["N", 0.1667, 0.6667, 0.1158], ["N", 0.3333, 1.0, 0.1158], ["N", 0.1667, 0.1667, 0.1158], ["N", 0.3333, 0.5, 0.1158], ["N", 0.5, 0.8333, 0.1158], ["N", 0.5, 0.3333, 0.1158], ["N", 0.6667, 0.6667, 0.1158], ["N", 0.8333, 1.0, 0.1158], ["N", 0.6667, 0.1667, 0.1158], ["N", 0.8333, 0.5, 0.1158], ["N", 0.0, 0.8333, 0.1158], ["N", 1.0, 0.3333, 0.1158], ["Ga", 0.1667, 0.6667, 0.1546], ["Ga", 0.3333, 1.0, 0.1546], ["Ga", 0.1667, 0.1667, 0.1546], ["Ga", 0.3333, 0.5, 0.1546], ["Ga", 0.5, 0.8333, 0.1546], ["Ga", 0.5, 0.3333, 0.1546], ["Ga", 0.6667, 0.6667, 0.1546], ["Ga", 0.8333, 1.0, 0.1546], ["Ga", 0.6667, 0.1667, 0.1546], ["Ga", 0.8333, 0.5, 0.1546], ["Ga", 0.0, 0.8333, 0.1546], ["Ga", 1.0, 0.3333, 0.1546], ["N", 0.0, 0.5, 0.1673], ["N", 0.1667, 0.8333, 0.1673], ["N", 0.0, 0.0, 0.1673], ["N", 0.1667, 0.3333, 0.1673], ["N", 0.3333, 0.6667, 0.1673], ["N", 0.3333, 0.1667, 0.1673], ["N", 0.5, 0.5, 0.1673], ["N", 0.6667, 0.8333, 0.1673], ["N", 0.5, 0.0, 0.1673], ["N", 0.6667, 0.3333, 0.1673], ["N", 0.8333, 0.6667, 0.1673], ["N", 0.8333, 0.1667, 0.1673], ["Ga", 0.0, 0.5, 0.2061], ["Ga", 0.1667, 0.8333, 0.2061], ["Ga", 0.0, 0.0, 0.2061], ["Ga", 0.1667, 0.3333, 0.2061], ["Ga", 0.3333, 0.6667, 0.2061], ["Ga", 0.3333, 0.1667, 0.2061], ["Ga", 0.5, 0.5, 0.2061], ["Ga", 0.6667, 0.8333, 0.2061], ["Ga", 0.5, 0.0, 0.2061], ["Ga", 0.6667, 0.3333, 0.2061], ["Ga", 0.8333, 0.6667, 0.2061], ["Ga", 0.8333, 0.1667, 0.2061], ["N", 0.1667, 0.6667, 0.2188], ["N", 0.3333, 1.0, 0.2188], ["N", 0.1667, 0.1667, 0.2188], ["N", 0.3333, 0.5, 0.2188], ["N", 0.5, 0.8333, 0.2188], ["N", 0.5, 0.3333, 0.2188], ["N", 0.6667, 0.6667, 0.2188], ["N", 0.8333, 1.0, 0.2188], ["N", 0.6667, 0.1667, 0.2188], ["N", 0.8333, 0.5, 0.2188], ["N", 0.0, 0.8333, 0.2188], ["N", 1.0, 0.3333, 0.2188], ["H", 0.3333, 1.0, 0.2391], ["H", 0.1667, 0.1667, 0.2391], ["H", 0.3333, 0.5, 0.2391], ["H", 0.5, 0.8333, 0.2391], ["H", 0.6667, 0.6667, 0.2391], ["H", 0.6667, 0.1667, 0.2391], ["H", 0.8333, 0.5, 0.2391], ["H", 0.0, 0.8333, 0.2391], ["H", 1.0, 0.3333, 0.2391], ["Ba", 0.5652, 0.9679, 0.6889], ["O", 0.8309, 0.4745, 0.6403], ["O", 0.76, 0.0405, 0.7208], ["Al", 0.577, 0.0659, 0.7805], ["O", 0.7149, 0.0288, 0.7772], ["Ba", 0.0003, 0.1961, 0.7824], ["Ba", 0.7322, 0.7965, 0.6448], ["O", 0.1769, 0.4219, 0.8896], ["Al", 0.1583, 0.0416, 0.8976], ["O", 0.8725, 0.1983, 0.663], ["Ba", 0.4945, 0.3024, 0.9259], ["O", 0.6957, 0.4432, 0.7382], ["Al", 0.7005, 0.6551, 0.9499], ["O", 0.5225, 0.5247, 0.9597], ["Al", 1.0, 0.822, 0.6047], ["O", 0.1443, 0.8143, 0.9635], ["Al", 0.9427, 0.8689, 0.7823], ["O", 0.5788, 0.1994, 0.76], ["Al", 0.4036, 0.7866, 0.7502], ["Ba", 0.7109, 0.1852, 0.6241], ["Ba", 0.8798, 0.716, 0.722], ["O", 0.2932, 0.6936, 0.6742], ["O", 0.5847, 0.449, 0.7893], ["O", 0.0229, 0.8345, 0.6385], ["O", 0.1841, 0.3827, 0.5932], ["O", 0.522, 0.0096, 0.9634], ["O", 0.0087, 0.7675, 0.7677], ["Al", 0.2085, 0.7309, 0.7], ["O", 0.9574, 0.4885, 0.5918], ["O", 0.9891, 0.6428, 0.9179], ["O", 0.3139, 0.0427, 0.9], ["O", 0.1949, 0.0849, 0.6655], ["O", 0.334, 0.2029, 0.5956], ["Ba", 0.6723, 0.5603, 0.8338], ["Al", 0.5148, 0.8477, 0.606], ["Al", 0.3682, 0.5467, 0.8873], ["O", 0.4344, 0.6559, 0.9151], ["O", 0.5585, 0.9024, 0.6388], ["O", 0.6483, 0.7839, 0.96], ["Al", 0.1654, 0.1705, 0.9534], ["O", 0.1146, 0.8145, 0.6922], ["Ba", 0.9927, 0.1464, 0.6999], ["O", 0.8955, 0.2486, 0.8273], ["O", 0.1644, 0.1832, 0.918], ["O", 0.1494, 0.821, 0.593], ["Al", 0.1829, 0.493, 0.7292], ["Al", 0.464, 0.6479, 0.9485], ["O", 0.821, 0.1642, 0.9614], ["Al", 0.6771, 0.386, 0.7722], ["Ba", 0.7262, 0.9709, 0.8267], ["Ba", 0.0533, 0.1815, 0.6248], ["O", 0.8422, 0.665, 0.9663], ["O", 0.7361, 0.3696, 0.8464], ["Al", 0.7672, 0.291, 0.8188], ["Al", 0.3548, 0.7487, 0.8457], ["O", 0.1566, 0.1337, 0.8684], ["O", 0.3167, 0.1706, 0.9631], ["Al", 0.3461, 0.5645, 0.6743], ["Ba", 0.3372, 0.864, 0.9293], ["O", 0.4185, 0.9088, 0.7749], ["Al", 0.8201, 0.5006, 0.6067], ["Ba", 0.4202, 0.4746, 0.6117], ["O", 0.6077, 0.1355, 0.8127], ["Ba", 0.4666, 0.5067, 0.751], ["Ba", 0.8267, 0.9723, 0.9261], ["Al", 0.9935, 0.6656, 0.9522], ["O", 0.7441, 0.6759, 0.9169], ["O", 0.34, 0.8402, 0.7231], ["Ba", 0.8559, 0.3902, 0.6851], ["O", 0.0797, 0.3301, 0.7428], ["O", 0.5595, 0.7847, 0.7452], ["O", 0.8978, 0.6728, 0.8661], ["O", 0.5026, 0.9897, 0.5925], ["Ba", 0.143, 0.5757, 0.6261], ["O", 0.844, 0.6663, 0.5945], ["Al", 0.0657, 0.9088, 0.6704], ["O", 0.2812, 0.608, 0.7566], ["O", 0.3601, 0.692, 0.5954], ["Ba", 0.395, 0.3107, 0.6805], ["O", 0.8459, 0.8136, 0.8125], ["O", 0.1903, 0.706, 0.8353], ["O", 0.4005, 0.4037, 0.8872], ["O", 0.8576, 0.1579, 0.5936], ["O", 0.5165, 0.6002, 0.6657], ["O", 0.9948, 0.899, 0.9017], ["O", 0.3378, 0.6644, 0.9646], ["O", 0.4007, 0.2577, 0.7298], ["Ba", 0.0773, 0.602, 0.7832], ["Ba", 0.0263, 0.3832, 0.9338], ["Al", 0.7236, 0.937, 0.7485], ["Ba", 0.5344, 0.1369, 0.8664], ["O", 0.9941, 0.5223, 0.9663], ["O", 0.1689, 0.323, 0.9642], ["O", 0.0895, 0.5704, 0.7157], ["O", 0.2475, 0.4298, 0.6509], ["O", 0.3045, 0.4877, 0.7069], ["Al", 0.9016, 0.715, 0.8993], ["Al", 0.218, 0.2872, 0.8867], ["Al", 0.5649, 0.2697, 0.7277], ["O", 0.5896, 0.2225, 0.6964], ["O", 0.8592, 0.9019, 0.7558], ["O", 0.8194, 0.4026, 0.7907], ["O", 0.9931, 0.9665, 0.5932], ["O", 0.6396, 0.805, 0.5939], ["O", 0.6625, 0.3691, 0.5931], ["Al", 0.6664, 0.1618, 0.95], ["O", 0.6622, 0.3095, 0.963], ["O", 0.4949, 0.9079, 0.8517], ["Ba", 0.3186, 0.0157, 0.6235], ["O", 0.9118, 0.8892, 0.6847], ["Ba", 0.9892, 0.4963, 0.8627], ["Ba", 0.2621, 0.0119, 0.7529], ["Ba", 0.0802, 0.8993, 0.8379], ["O", 0.0976, 0.0257, 0.7912], ["O", 0.655, 0.1587, 0.9155], ["O", 0.008, 0.0227, 0.9629], ["O", 0.3917, 0.6229, 0.8563]]}, "definitions": "The barrier for holes is the channel's valence edge less the insulator's, and that for electrons is the insulator's conduction edge less the channel's. By our own rule, the glass's valence edge passes over one filled level for every 20 anions, which in oxides usually puts it 0.2 to 0.7 eV under the highest, and with nitrogen can put it further. Its conduction edge passes over up to as many empty levels that are spread over fewer than ten atoms.", "run_times": ["r²SCAN and HSE06 on the channel's crystal (4 atoms): 11 s on 16 vCPUs (Intel Xeon).", "melt, quench and vibrations of the glass with PET-MAD, 6 runs (108 atoms): 2,791 to 3,076 s each on 4 vCPUs (AMD EPYC).", "r²SCAN relaxation of the glass in the DFT code, 6 runs (108 atoms): 156 to 1,293 s each on 16 vCPUs (AMD EPYC, Intel Xeon).", "levels of the glass in the DFT code, once with HSE06 and twice with dielectric-dependent PBE0, 6 runs (108 atoms): 213 to 535 s each on 16 vCPUs (AMD EPYC, Intel Xeon).", "melt and quench of the insulator on the channel with PET-MAD, 10 runs (285 atoms): 631 to 1,203 s each on 16 vCPUs (AMD EPYC, Intel Xeon).", "r²SCAN relaxation of the stack in the DFT code, 10 runs (375 atoms): 346 to 986 s each on 16 vCPUs (AMD EPYC, Intel Xeon)."]}